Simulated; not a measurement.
{"formula": "C10H12N4O5S2Zn", "space_group": "C2/c", "property": "orbital make-up of the electronic states", "method": {"name": "r²SCAN+rVV10, with Löwdin's projections of the states", "program": "our DFT code", "known_error": "In our tests on 61 crystals, our DFT code and VASP agreed within 0.05 eV on a centre and 1 point on a share nine times in ten, but another choice of orbitals often changes a share by 10 to 60% of itself, and typically moves a centre by 0.1 eV, or by 0.3 for an early metal's d and 0.7 for a metal's p."}, "notes": ["Our DFT code projects the states on free atoms' orbitals, made orthogonal by Löwdin's method, and our own script averages over energy, so counts and shares are approximate.", "A shell's centre is the mean energy of the middle 80% of its filled states, over all its element's atoms, and its marks are the means around their 10% and 90% points. Its count includes its share of the bonds, so a formally empty shell has one too.", "In our tests against measurement (in arXiv:1505.05245 and arXiv:2007.11150), r²SCAN put the d states of Zn and Cd 1.6 to 3.2 eV too high.", "Energies are from the valence-band top, and states are counted down to −12 eV, or −17 for Zn 3d. A shell may have gaps between its marks, so its centre is a mean and needn't be a level. Weight in a distant band can pull a mark far out, and the centre too.", "The shares of the highest filled and the lowest empty state are means over any states that are degenerate with them. Those within 0.3 eV can differ, since a flatter band nearby can outweigh that state.", "The rest of the states lies in shells that aren't named, such as most elements' outer s, or in no orbital, as between the atoms. Most metals' empty p shells aren't projected on, so their neighbours' counts and shares take in part of that weight.", "The remaining notes are on the crystal's structure and ground state.", "In a crystal of molecules, the gap in r²SCAN+rVV10 was typically 35 to 45% narrower than by G₀W₀ in our tests."], "caution": "Some of these results are doubtful; see the notes after them.", "structure": {"cell": {"a": 11.671, "b": 9.589, "c": 12.342, "beta": 91.92}, "sites": [["Zn", "4e", 0, 0.2122, 0.25], ["C", "8f", 0.01, 0.2106, 0.4905], ["C", "8f", 0.1439, 0.0933, 0.0748], ["C", "8f", 0.176, 0.1065, 0.9711], ["C", "8f", 0.2128, 0.0216, 0.1619], ["C", "8f", 0.2451, 0.1119, 0.2597], ["O", "4e", 0, 0.4182, 0.25], ["O", "8f", 0.1635, 0.4153, 0.6881], ["O", "8f", 0.1776, 0.2083, 0.2864], ["N", "8f", 0.039, 0.1528, 0.0974], ["N", "8f", 0.1117, 0.2732, 0.4942], ["H", "8f", 0.0647, 0.4781, 0.2286], ["H", "8f", 0.1397, 0.3231, 0.5636], ["H", "8f", 0.1593, 0.2665, 0.4268], ["H", "8f", 0.1645, 0.0675, 0.6932], ["H", "8f", 0.2091, 0.4791, 0.3709], ["H", "8f", 0.2541, 0.0714, 0.9355], ["S", "8f", 0.0727, 0.196, 0.8951]], "relaxed_in": "r²SCAN+rVV10", "starting_structure": "a measured one from the Crystallography Open Database"}, "values": {"filled_shells": {"Zn 3d": {"electrons_per_atom": 10.0, "centre_eV": -5.3, "lower_mark_eV": -6.7, "upper_mark_eV": -3.3}, "C 2p": {"electrons_per_atom": 2.4, "centre_eV": -5.83, "lower_mark_eV": -9.4, "upper_mark_eV": -1.7}, "O 2p": {"electrons_per_atom": 4.8, "centre_eV": -4.33, "lower_mark_eV": -8.5, "upper_mark_eV": -1.7}, "N 2p": {"electrons_per_atom": 3.9, "centre_eV": -5.54, "lower_mark_eV": -10.2, "upper_mark_eV": -1.1}, "H 1s": {"electrons_per_atom": 0.5, "centre_eV": -7.1, "lower_mark_eV": -10.1, "upper_mark_eV": -4.2}, "S 3p": {"electrons_per_atom": 3.8, "centre_eV": -3.88, "lower_mark_eV": -7.8, "upper_mark_eV": -1.3}}, "shares_within_0.3_eV_of_the_valence_band_top_percent": {"C 2p": 46, "N 2p": 34, "S 3p": 14, "O 2p": 2, "H 1s": 1, "the rest": 2}, "shares_within_0.3_eV_of_the_conduction_band_bottom_percent": {"C 2p": 47, "S 3p": 14, "N 2p": 11, "H 1s": 6, "O 2p": 4, "the rest": 17}, "shares_of_the_highest_filled_state_percent": {"C 2p": 46, "N 2p": 38, "S 3p": 10, "O 2p": 3, "H 1s": 1, "Zn 3d": 1, "the rest": 2}, "shares_of_the_lowest_empty_state_percent": {"C 2p": 42, "S 3p": 16, "H 1s": 9, "N 2p": 8, "O 2p": 3, "the rest": 22}}, "ground_state": {"method": "r²SCAN+rVV10", "program": "our DFT code", "energy_above_hull_meV_per_atom": 168, "magnetic_order": "none"}, "notes_on_the_results": {"notes": ["What a shell has below the lowest energy that is counted, as in the 2s bands of N, O and F, is left out, so its count can be short. That limit may run through a band here, so the marks and centres of N 2p and H 1s may depend on it."]}, "run_times": {"this_property": ["Our DFT code, r²SCAN+rVV10 single point with density of states (68 atoms, 48 k-points, 320-point k-mesh for the density of states): 4.2 min on 16 vCPUs (Intel Xeon)."]}}